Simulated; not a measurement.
{"formula": "FePS", "space_group": "Pmn2_1", "property": "magnetic moments under pressure", "method": {"name": "r²SCAN, from cells of slightly less and more volume with the shape and atoms relaxed, at 0 K", "program": "dft", "known_error": "In our tests of r²SCAN on three strongly magnetic metals, the net moment's fall with pressure was within 12% of the measured one in two of them, but three times too small in YFe₂, and in 29 crystals whose d ln m/d ln V was 1 or more, another meta-GGA found no magnetic order in half, and typically differed by a factor of two in the rest."}, "notes": ["The remaining notes are on the crystal's structure and ground state.", "r²SCAN can give a metal moments that are too large, or that the real one lacks, and can choose the wrong order."], "structure": {"cell": {"a": 3.138, "b": 5.537, "c": 4.639}, "sites": [["Fe", "2a", 0, 0.2495, 0], ["P", "2a", 0, 0.6191, 0.1867], ["S", "2a", 0, 0.8722, 0.8239]], "relaxed_in": "r²SCAN", "starting_structure": "a calculated one from the Open Quantum Materials Database"}, "values": {"log_moment_slope_with_log_volume": 1.39, "hydrostatic_bulk_modulus_GPa": 146}, "ground_state": {"method": "r²SCAN", "program": "dft", "energy_above_hull_meV_per_atom": 20, "magnetic_order": "antiferromagnetic"}, "notes_on_the_results": {"notes": ["With 2% less and more volume (steps of 0.02 in ln V), and the shape and atoms relaxed, in the same magnetic order, the pressure changes by +3.08 and −2.75 GPa, which is a bulk modulus of 146 GPa. Each 1% of volume changes a by 0.53%, b by 0.28% and c by 0.19%.", "The integral of the spin density's size, which is 0.39 μB per atom, changes by −2.47% when squeezed and by +3.09% when stretched, so d ln m/d ln V is 1.39.", "The remaining notes are on the crystal's structure and ground state.", "The crystal lies 20 meV per atom above another structure of this formula, one from our own calculations in space group P2_1/c."]}, "run_times": {"this_property": ["r²SCAN relaxation in a fixed cell, 6 runs (12 atoms, 576 k-points, spin-polarised): from 26 s (3 steps) to 42 s (4 steps) on 16 vCPUs (AMD EPYC), summing to 3.3 min."]}}